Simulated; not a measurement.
{"material": "amorphous Y₀.₈B₀.₂O₁.₅ on 4H-SiC", "family": "amorphous insulators on GaN and silicon carbide", "design": {"channel": "4H-SiC", "host": "Y", "guest": "B", "share": 0.2, "nitrogen": 0}, "what": "one periodic stack of amorphous Y₀.₈B₀.₂O₁.₅ and 4H-SiC(0001), with two interfaces", "formula": "Y32B8C120H24O72Si120", "method": "Quenched from the melt with the learned potential PET-MAD, and partly relaxed in r²SCAN with the channel's inner planes held. The barriers use this stack's line-up, HSE06 edges for the channel, and dielectric-dependent PBE0 edges for the vibrating glass. The channel is two mirrored halves, whose backs are capped with hydrogen and face each other across a gap.", "check_against_measurements": {"summary": "Barriers for holes were compared with 18 photoemission values from three groups, mostly of simple oxides on GaN. A change of insulator within one group's values was 0.63 eV off, against 1.03 eV for predicting no change, but among the metal oxides alone it was hardly better than predicting no change. Barriers for electrons failed the same check (1.6 eV off, no better than no change), and oxynitrides, the interface's own dipole and the other properties are unchecked.", "properties": {"barrier for holes": {"bar": "missed, with an error in a change of 0.63 eV, where 0.5 was allowed and predicting no change gives 1.03", "least_change_taken_as_resolved": "0.65 eV"}}, "failed": {"barrier for electrons": "an error in a change of 1.63 eV, against a bar of 0.50 and 1.60 for predicting no change"}}, "known_limit": "Against 12 measured cases on GaN and SiC, ten of this method's conduction edges were within about 0.8 eV, as often high as low. MgO's was about 3 eV too low, and that of an oxide of Al and Ti 1.5 eV too high. So a change in the barrier for electrons between insulators was no better than predicting none.", "caveats": ["By our own rule, a cell is partly crystallised if its cations' strongest Bragg peak is over half a perfect crystal's. Glassy ones have 0.15 to 0.4 of it, and some lie between.", "The hybrid's gaps of these glasses can miss those of real films by about 2 eV either way. Silica's is 9.9 eV against a measured 8.9 (Afanas'ev and Stesmans, 2000), and MgO's barriers on GaN are 2.3 eV for holes and 0.1 for electrons, against a measured 1.2 and 2.8 (Supardan and colleagues, 2019)."], "quench_ps": 13.8, "partly_crystallised": false, "strongest_bragg_peak_of_the_cations": 0.308, "barriers_ev": {"electrons": 0.466, "holes": 2.495}, "r2scan_gap_at_one_k_point_ev": 2.321, "largest_force_left_ev_angstrom": 0.093, "structure_from_learned_potential": {"lattice_angstrom": [[9.228, 5.328, 0.0], [-9.228, 5.328, 0.0], [0.0, 0.0, 45.198]], "sites_fractional": [["Si", 0.0009, 0.5011, 0.6073], ["Si", 0.1718, 0.8343, 0.607], ["Si", 0.001, 0.9997, 0.6065], ["Si", 0.1642, 0.3314, 0.6086], ["Si", 0.3343, 0.6669, 0.6071], ["Si", 0.3375, 0.1687, 0.6046], ["Si", 0.4984, 0.5021, 0.6078], ["Si", 0.6664, 0.838, 0.6053], ["Si", 0.5022, 0.9984, 0.6032], ["Si", 0.6601, 0.3298, 0.6035], ["Si", 0.8305, 0.6638, 0.6078], ["Si", 0.8302, 0.1638, 0.6047], ["C", 0.167, 0.6664, 0.5928], ["C", 0.3353, 0.0006, 0.5919], ["C", 0.1681, 0.1668, 0.5933], ["C", 0.3305, 0.4979, 0.5934], ["C", 0.499, 0.8312, 0.591], ["C", 0.499, 0.3368, 0.5912], ["C", 0.6669, 0.669, 0.5935], ["C", 0.8353, 0.0003, 0.5915], ["C", 0.6665, 0.1671, 0.5907], ["C", 0.8311, 0.4979, 0.5933], ["C", 0.0003, 0.8309, 0.5937], ["C", 0.9986, 0.3324, 0.5934], ["Si", 0.1667, 0.6665, 0.551], ["Si", 0.3332, 0.9996, 0.5502], ["Si", 0.1669, 0.1672, 0.551], ["Si", 0.3325, 0.4994, 0.5514], ["Si", 0.4994, 0.8322, 0.55], ["Si", 0.4995, 0.3345, 0.55], ["Si", 0.6667, 0.6672, 0.5512], ["Si", 0.8339, 0.9998, 0.5502], ["Si", 0.6669, 0.1669, 0.5495], ["Si", 0.8333, 0.5001, 0.5509], ["Si", 0.9997, 0.8326, 0.5513], ["Si", 0.0002, 0.3335, 0.5511], ["C", 0.1667, 0.5, 0.5368], ["C", 0.3333, 0.8333, 0.5368], ["C", 0.1667, 1.0, 0.5368], ["C", 0.3333, 0.3333, 0.5368], ["C", 0.5, 0.6667, 0.5368], ["C", 0.5, 0.1667, 0.5368], ["C", 0.6667, 0.5, 0.5368], ["C", 0.8333, 0.8333, 0.5368], ["C", 0.6667, 1.0, 0.5368], ["C", 0.8333, 0.3333, 0.5368], ["C", 0.0, 0.6667, 0.5368], ["C", 0.0, 0.1667, 0.5368], ["Si", 0.1667, 0.5, 0.4949], ["Si", 0.3333, 0.8333, 0.4949], ["Si", 0.1667, 1.0, 0.4949], ["Si", 0.3333, 0.3333, 0.4949], ["Si", 0.5, 0.6667, 0.4949], ["Si", 0.5, 0.1667, 0.4949], ["Si", 0.6667, 0.5, 0.4949], ["Si", 0.8333, 0.8333, 0.4949], ["Si", 0.6667, 1.0, 0.4949], ["Si", 0.8333, 0.3333, 0.4949], ["Si", 0.0, 0.6667, 0.4949], ["Si", 0.0, 0.1667, 0.4949], ["C", 0.1667, 0.6667, 0.481], ["C", 0.3333, 0.0, 0.481], ["C", 0.1667, 0.1667, 0.481], ["C", 0.3333, 0.5, 0.481], ["C", 0.5, 0.8333, 0.481], ["C", 0.5, 0.3333, 0.481], ["C", 0.6667, 0.6667, 0.481], ["C", 0.8333, 0.0, 0.481], ["C", 0.6667, 0.1667, 0.481], ["C", 0.8333, 0.5, 0.481], ["C", 0.0, 0.8333, 0.481], ["C", 0.0, 0.3333, 0.481], ["Si", 0.1667, 0.6667, 0.4392], ["Si", 0.3333, 0.0, 0.4392], ["Si", 0.1667, 0.1667, 0.4392], ["Si", 0.3333, 0.5, 0.4392], ["Si", 0.5, 0.8333, 0.4392], ["Si", 0.5, 0.3333, 0.4392], ["Si", 0.6667, 0.6667, 0.4392], ["Si", 0.8333, 0.0, 0.4392], ["Si", 0.6667, 0.1667, 0.4392], ["Si", 0.8333, 0.5, 0.4392], ["Si", 0.0, 0.8333, 0.4392], ["Si", 0.0, 0.3333, 0.4392], ["C", 1.0, 0.5, 0.4254], ["C", 0.1667, 0.8333, 0.4254], ["C", 0.0, 0.0, 0.4254], ["C", 0.1667, 0.3333, 0.4254], ["C", 0.3333, 0.6667, 0.4254], ["C", 0.3333, 0.1667, 0.4254], ["C", 0.5, 0.5, 0.4254], ["C", 0.6667, 0.8333, 0.4254], ["C", 0.5, 1.0, 0.4254], ["C", 0.6667, 0.3333, 0.4254], ["C", 0.8333, 0.6667, 0.4254], ["C", 0.8333, 0.1667, 0.4254], ["Si", 1.0, 0.5, 0.3835], ["Si", 0.1667, 0.8333, 0.3835], ["Si", 0.0, 0.0, 0.3835], ["Si", 0.1667, 0.3333, 0.3835], ["Si", 0.3333, 0.6667, 0.3835], ["Si", 0.3333, 0.1667, 0.3835], ["Si", 0.5, 0.5, 0.3835], ["Si", 0.6667, 0.8333, 0.3835], ["Si", 0.5, 1.0, 0.3835], ["Si", 0.6667, 0.3333, 0.3835], ["Si", 0.8333, 0.6667, 0.3835], ["Si", 0.8333, 0.1667, 0.3835], ["C", 0.1667, 0.6667, 0.3695], ["C", 0.3333, 0.0, 0.3695], ["C", 0.1667, 0.1667, 0.3695], ["C", 0.3333, 0.5, 0.3695], ["C", 0.5, 0.8333, 0.3695], ["C", 0.5, 0.3333, 0.3695], ["C", 0.6667, 0.6667, 0.3695], ["C", 0.8333, 0.0, 0.3695], ["C", 0.6667, 0.1667, 0.3695], ["C", 0.8333, 0.5, 0.3695], ["C", 0.0, 0.8333, 0.3695], ["C", 0.0, 0.3333, 0.3695], ["H", 0.1667, 0.6667, 0.3459], ["H", 0.3333, 0.0, 0.3459], ["H", 0.1667, 0.1667, 0.3459], ["H", 0.3333, 0.5, 0.3459], ["H", 0.5, 0.8333, 0.3459], ["H", 0.5, 0.3333, 0.3459], ["H", 0.6667, 0.6667, 0.3459], ["H", 0.8333, 0.0, 0.3459], ["H", 0.6667, 0.1667, 0.3459], ["H", 0.8333, 0.5, 0.3459], ["H", 0.0, 0.8333, 0.3459], ["H", 0.0, 0.3333, 0.3459], ["Si", 0.9958, 0.4966, 0.0022], ["Si", 0.1676, 0.8344, 0.9972], ["Si", 0.0015, 0.0032, 0.998], ["Si", 0.1658, 0.3379, 0.9999], ["Si", 0.3397, 0.6724, 0.9981], ["Si", 0.3371, 0.1705, 0.0001], ["Si", 0.5007, 0.4993, 0.9991], ["Si", 0.6661, 0.8335, 0.9997], ["Si", 0.5001, 0.0052, 0.9997], ["Si", 0.6689, 0.3354, 0.0033], ["Si", 0.8346, 0.6667, 0.9978], ["Si", 0.8313, 0.1729, 0.0007], ["C", 0.1676, 0.6669, 0.0119], ["C", 0.3316, 0.0004, 0.0134], ["C", 0.1675, 0.1693, 0.0128], ["C", 0.3356, 0.5034, 0.0132], ["C", 0.5018, 0.8376, 0.0136], ["C", 0.5017, 0.3355, 0.0145], ["C", 0.668, 0.6673, 0.0128], ["C", 0.8341, 0.0037, 0.0122], ["C", 0.6657, 0.1677, 0.0154], ["C", 0.8339, 0.504, 0.0153], ["C", 0.0005, 0.8351, 0.0122], ["C", 0.9991, 0.3332, 0.0153], ["Si", 0.1673, 0.6672, 0.0549], ["Si", 0.3325, 0.9996, 0.0553], ["Si", 0.1665, 0.1667, 0.0552], ["Si", 0.3339, 0.501, 0.0552], ["Si", 0.5001, 0.8338, 0.0554], ["Si", 0.5, 0.3337, 0.0561], ["Si", 0.667, 0.6666, 0.0551], ["Si", 0.8336, 0.0007, 0.0551], ["Si", 0.6663, 0.1662, 0.0565], ["Si", 0.8335, 0.5015, 0.0564], ["Si", 0.0002, 0.8337, 0.0547], ["Si", 0.9999, 0.3331, 0.0564], ["C", 0.1667, 0.5, 0.0695], ["C", 0.3333, 0.8333, 0.0695], ["C", 0.1667, 1.0, 0.0695], ["C", 0.3333, 0.3333, 0.0695], ["C", 0.5, 0.6667, 0.0695], ["C", 0.5, 0.1667, 0.0695], ["C", 0.6667, 0.5, 0.0695], ["C", 0.8333, 0.8333, 0.0695], ["C", 0.6667, 1.0, 0.0695], ["C", 0.8333, 0.3333, 0.0695], ["C", 0.0, 0.6667, 0.0695], ["C", 0.0, 0.1667, 0.0695], ["Si", 0.1667, 0.5, 0.1114], ["Si", 0.3333, 0.8333, 0.1114], ["Si", 0.1667, 1.0, 0.1114], ["Si", 0.3333, 0.3333, 0.1114], ["Si", 0.5, 0.6667, 0.1114], ["Si", 0.5, 0.1667, 0.1114], ["Si", 0.6667, 0.5, 0.1114], ["Si", 0.8333, 0.8333, 0.1114], ["Si", 0.6667, 1.0, 0.1114], ["Si", 0.8333, 0.3333, 0.1114], ["Si", 0.0, 0.6667, 0.1114], ["Si", 0.0, 0.1667, 0.1114], ["C", 0.1667, 0.6667, 0.1254], ["C", 0.3333, 0.0, 0.1254], ["C", 0.1667, 0.1667, 0.1254], ["C", 0.3333, 0.5, 0.1254], ["C", 0.5, 0.8333, 0.1254], ["C", 0.5, 0.3333, 0.1254], ["C", 0.6667, 0.6667, 0.1254], ["C", 0.8333, 0.0, 0.1254], ["C", 0.6667, 0.1667, 0.1254], ["C", 0.8333, 0.5, 0.1254], ["C", 0.0, 0.8333, 0.1254], ["C", 0.0, 0.3333, 0.1254], ["Si", 0.1667, 0.6667, 0.1671], ["Si", 0.3333, 0.0, 0.1671], ["Si", 0.1667, 0.1667, 0.1671], ["Si", 0.3333, 0.5, 0.1671], ["Si", 0.5, 0.8333, 0.1671], ["Si", 0.5, 0.3333, 0.1671], ["Si", 0.6667, 0.6667, 0.1671], ["Si", 0.8333, 0.0, 0.1671], ["Si", 0.6667, 0.1667, 0.1671], ["Si", 0.8333, 0.5, 0.1671], ["Si", 0.0, 0.8333, 0.1671], ["Si", 0.0, 0.3333, 0.1671], ["C", 1.0, 0.5, 0.1809], ["C", 0.1667, 0.8333, 0.1809], ["C", 0.0, 0.0, 0.1809], ["C", 0.1667, 0.3333, 0.1809], ["C", 0.3333, 0.6667, 0.1809], ["C", 0.3333, 0.1667, 0.1809], ["C", 0.5, 0.5, 0.1809], ["C", 0.6667, 0.8333, 0.1809], ["C", 0.5, 1.0, 0.1809], ["C", 0.6667, 0.3333, 0.1809], ["C", 0.8333, 0.6667, 0.1809], ["C", 0.8333, 0.1667, 0.1809], ["Si", 1.0, 0.5, 0.2228], ["Si", 0.1667, 0.8333, 0.2228], ["Si", 0.0, 0.0, 0.2228], ["Si", 0.1667, 0.3333, 0.2228], ["Si", 0.3333, 0.6667, 0.2228], ["Si", 0.3333, 0.1667, 0.2228], ["Si", 0.5, 0.5, 0.2228], ["Si", 0.6667, 0.8333, 0.2228], ["Si", 0.5, 1.0, 0.2228], ["Si", 0.6667, 0.3333, 0.2228], ["Si", 0.8333, 0.6667, 0.2228], ["Si", 0.8333, 0.1667, 0.2228], ["C", 0.1667, 0.6667, 0.2368], ["C", 0.3333, 0.0, 0.2368], ["C", 0.1667, 0.1667, 0.2368], ["C", 0.3333, 0.5, 0.2368], ["C", 0.5, 0.8333, 0.2368], ["C", 0.5, 0.3333, 0.2368], ["C", 0.6667, 0.6667, 0.2368], ["C", 0.8333, 0.0, 0.2368], ["C", 0.6667, 0.1667, 0.2368], ["C", 0.8333, 0.5, 0.2368], ["C", 0.0, 0.8333, 0.2368], ["C", 0.0, 0.3333, 0.2368], ["H", 0.1667, 0.6667, 0.2605], ["H", 0.3333, 0.0, 0.2605], ["H", 0.1667, 0.1667, 0.2605], ["H", 0.3333, 0.5, 0.2605], ["H", 0.5, 0.8333, 0.2605], ["H", 0.5, 0.3333, 0.2605], ["H", 0.6667, 0.6667, 0.2605], ["H", 0.8333, 0.0, 0.2605], ["H", 0.6667, 0.1667, 0.2605], ["H", 0.8333, 0.5, 0.2605], ["H", 0.0, 0.8333, 0.2605], ["H", 0.0, 0.3333, 0.2605], ["O", 0.4951, 0.2038, 0.6848], ["O", 0.4894, 0.4643, 0.9028], ["B", 0.9526, 0.1644, 0.8016], ["Y", 0.013, 0.8322, 0.6715], ["O", 0.6438, 0.8093, 0.725], ["Y", 0.2178, 0.6299, 0.8715], ["O", 0.1559, 0.3501, 0.9643], ["Y", 0.2142, 0.2658, 0.8681], ["O", 0.0985, 0.5673, 0.8271], ["O", 0.236, 0.8546, 0.8567], ["O", 0.9086, 0.261, 0.8097], ["Y", 0.6939, 0.0913, 0.7268], ["O", 0.2351, 0.6997, 0.77], ["O", 0.7994, 0.1325, 0.6408], ["O", 0.161, 0.202, 0.7063], ["O", 0.8252, 0.2051, 0.9644], ["O", 0.002, 0.0019, 0.6426], ["O", 0.8745, 0.0421, 0.7295], ["O", 0.3634, 0.6873, 0.962], ["Y", 0.0949, 0.4661, 0.7857], ["O", 0.6476, 0.1587, 0.7683], ["O", 0.4459, 0.7327, 0.897], ["O", 0.1739, 0.9346, 0.7666], ["O", 0.7724, 0.7881, 0.8767], ["O", 0.6879, 0.5337, 0.7826], ["B", 0.801, 0.8799, 0.7239], ["O", 0.1443, 0.5152, 0.9142], ["Y", 0.1322, 0.7526, 0.7338], ["Y", 0.5288, 0.3246, 0.9321], ["Y", 0.4133, 0.0754, 0.7639], ["O", 0.0011, 0.0053, 0.9612], ["O", 0.4551, 0.9522, 0.7299], ["O", 0.8259, 0.6523, 0.6444], ["B", 0.4949, 0.6742, 0.7975], ["O", 0.9763, 0.5885, 0.8796], ["O", 0.8005, 0.3561, 0.7214], ["O", 0.2684, 0.7149, 0.7027], ["Y", 0.2004, 0.517, 0.6758], ["Y", 0.4251, 0.0829, 0.8565], ["O", 0.3531, 0.1811, 0.9641], ["O", 0.651, 0.0108, 0.6821], ["Y", 0.7793, 0.5607, 0.7372], ["Y", 0.6505, 0.0539, 0.8072], ["O", 0.6617, 0.8657, 0.6416], ["Y", 0.5485, 0.8955, 0.9339], ["B", 0.8148, 0.3369, 0.9544], ["O", 0.311, 0.4973, 0.854], ["O", 0.4169, 0.9981, 0.8083], ["Y", 0.3963, 0.3358, 0.7078], ["Y", 0.8423, 0.0304, 0.8675], ["Y", 0.7967, 0.7897, 0.7958], ["Y", 0.9895, 0.2594, 0.9258], ["Y", 0.4541, 0.398, 0.8003], ["Y", 0.3317, 0.5016, 0.9337], ["Y", 0.3748, 0.932, 0.6813], ["Y", 0.9704, 0.1319, 0.6775], ["Y", 0.8807, 0.3814, 0.8539], ["O", 0.0483, 0.037, 0.862], ["Y", 0.6108, 0.6784, 0.6777], ["O", 0.1908, 0.8487, 0.6429], ["B", 0.4968, 0.2295, 0.6556], ["O", 0.1471, 0.3231, 0.6447], ["O", 0.6671, 0.8299, 0.9631], ["O", 0.639, 0.5032, 0.6999], ["O", 0.3937, 0.5425, 0.7031], ["O", 0.3847, 0.2683, 0.7557], ["O", 0.1677, 0.8325, 0.9609], ["O", 0.9636, 0.7821, 0.8169], ["O", 0.4963, 0.4838, 0.963], ["O", 0.9567, 0.4659, 0.9665], ["O", 0.5699, 0.6433, 0.8189], ["B", 0.7913, 0.4958, 0.7953], ["O", 0.0559, 0.4548, 0.7364], ["O", 0.789, 0.013, 0.914], ["O", 0.5277, 0.002, 0.6393], ["O", 0.5564, 0.8129, 0.7873], ["O", 0.9099, 0.5372, 0.777], ["O", 0.6875, 0.3358, 0.9668], ["O", 0.8453, 0.8665, 0.6937], ["O", 0.662, 0.1228, 0.8529], ["O", 0.9869, 0.2643, 0.874], ["O", 0.0752, 0.212, 0.7847], ["O", 0.9474, 0.6404, 0.7024], ["Y", 0.1978, 0.0355, 0.9317], ["O", 0.7514, 0.4211, 0.8205], ["Y", 0.8124, 0.4505, 0.6731], ["Y", 0.1781, 0.7997, 0.8083], ["O", 0.5053, 0.0171, 0.9639], ["O", 0.1866, 0.2397, 0.9148], ["O", 0.8375, 0.6619, 0.9612], ["O", 0.9993, 0.5042, 0.6434], ["O", 0.6316, 0.3093, 0.6407], ["Y", 0.9913, 0.8049, 0.8657], ["B", 0.943, 0.3834, 0.7182], ["B", 0.6606, 0.0041, 0.6517], ["O", 0.3988, 0.1338, 0.9025], ["O", 0.8545, 0.0186, 0.8087], ["O", 0.8205, 0.3549, 0.9235], ["O", 0.0197, 0.8319, 0.9134], ["O", 0.3812, 0.2499, 0.8361], ["O", 0.1901, 0.9355, 0.7034], ["Y", 0.5376, 0.6251, 0.8708], ["O", 0.5043, 0.508, 0.6434], ["Y", 0.0925, 0.0766, 0.7474], ["O", 0.3394, 0.6727, 0.6429], ["Y", 0.0097, 0.6218, 0.9296], ["Y", 0.8305, 0.8333, 0.9319], ["Y", 0.4175, 0.716, 0.7398], ["O", 0.9604, 0.3341, 0.6907], ["O", 0.8607, 0.8174, 0.7471], ["O", 0.3843, 0.5572, 0.7823], ["O", 0.3672, 0.1752, 0.6409]]}, "structure_after_r2scan": {"lattice_angstrom": [[9.228, 5.328, 0.0], [-9.228, 5.328, 0.0], [0.0, 0.0, 45.198]], "sites_fractional": [["Si", 0.0006, 0.4992, 0.6078], ["Si", 0.1716, 0.8327, 0.6072], ["Si", 0.0006, 0.9983, 0.6066], ["Si", 0.163, 0.329, 0.6088], ["Si", 0.334, 0.6655, 0.6076], ["Si", 0.3378, 0.1669, 0.6056], ["Si", 0.4971, 0.499, 0.6077], ["Si", 0.6661, 0.8352, 0.6046], ["Si", 0.5017, 0.9962, 0.6035], ["Si", 0.6599, 0.3273, 0.6037], ["Si", 0.8305, 0.6634, 0.608], ["Si", 0.829, 0.1612, 0.6051], ["C", 0.1667, 0.6648, 0.5932], ["C", 0.3351, 0.9993, 0.5922], ["C", 0.1686, 0.1655, 0.5938], ["C", 0.3297, 0.4965, 0.5937], ["C", 0.4981, 0.8294, 0.591], ["C", 0.4987, 0.3343, 0.5915], ["C", 0.6662, 0.6665, 0.5935], ["C", 0.8352, 0.999, 0.5915], ["C", 0.666, 0.1651, 0.5909], ["C", 0.831, 0.4967, 0.5938], ["C", 0.0004, 0.8301, 0.5939], ["C", 0.9975, 0.3305, 0.5937], ["Si", 0.1667, 0.6661, 0.5512], ["Si", 0.3333, 0.9995, 0.5504], ["Si", 0.1673, 0.167, 0.5512], ["Si", 0.3322, 0.4991, 0.5515], ["Si", 0.4989, 0.8318, 0.55], ["Si", 0.4993, 0.3338, 0.5502], ["Si", 0.6666, 0.6667, 0.5511], ["Si", 0.834, 0.9998, 0.5502], ["Si", 0.6669, 0.1666, 0.5497], ["Si", 0.8332, 0.4997, 0.551], ["Si", 0.9998, 0.8324, 0.5513], ["Si", 0.9999, 0.333, 0.5512], ["C", 0.1667, 0.5, 0.5368], ["C", 0.3333, 0.8333, 0.5368], ["C", 0.1667, 1.0, 0.5368], ["C", 0.3333, 0.3333, 0.5368], ["C", 0.5, 0.6667, 0.5368], ["C", 0.5, 0.1667, 0.5368], ["C", 0.6667, 0.5, 0.5368], ["C", 0.8333, 0.8333, 0.5368], ["C", 0.6667, 1.0, 0.5368], ["C", 0.8333, 0.3333, 0.5368], ["C", 0.0, 0.6667, 0.5368], ["C", 0.0, 0.1667, 0.5368], ["Si", 0.1667, 0.5, 0.4949], ["Si", 0.3333, 0.8333, 0.4949], ["Si", 0.1667, 1.0, 0.4949], ["Si", 0.3333, 0.3333, 0.4949], ["Si", 0.5, 0.6667, 0.4949], ["Si", 0.5, 0.1667, 0.4949], ["Si", 0.6667, 0.5, 0.4949], ["Si", 0.8333, 0.8333, 0.4949], ["Si", 0.6667, 1.0, 0.4949], ["Si", 0.8333, 0.3333, 0.4949], ["Si", 0.0, 0.6667, 0.4949], ["Si", 0.0, 0.1667, 0.4949], ["C", 0.1667, 0.6667, 0.481], ["C", 0.3333, 0.0, 0.481], ["C", 0.1667, 0.1667, 0.481], ["C", 0.3333, 0.5, 0.481], ["C", 0.5, 0.8333, 0.481], ["C", 0.5, 0.3333, 0.481], ["C", 0.6667, 0.6667, 0.481], ["C", 0.8333, 0.0, 0.481], ["C", 0.6667, 0.1667, 0.481], ["C", 0.8333, 0.5, 0.481], ["C", 0.0, 0.8333, 0.481], ["C", 0.0, 0.3333, 0.481], ["Si", 0.1667, 0.6667, 0.4392], ["Si", 0.3333, 0.0, 0.4392], ["Si", 0.1667, 0.1667, 0.4392], ["Si", 0.3333, 0.5, 0.4392], ["Si", 0.5, 0.8333, 0.4392], ["Si", 0.5, 0.3333, 0.4392], ["Si", 0.6667, 0.6667, 0.4392], ["Si", 0.8333, 0.0, 0.4392], ["Si", 0.6667, 0.1667, 0.4392], ["Si", 0.8333, 0.5, 0.4392], ["Si", 0.0, 0.8333, 0.4392], ["Si", 0.0, 0.3333, 0.4392], ["C", 1.0, 0.5, 0.4254], ["C", 0.1667, 0.8333, 0.4254], ["C", 0.0, 0.0, 0.4254], ["C", 0.1667, 0.3333, 0.4254], ["C", 0.3333, 0.6667, 0.4254], ["C", 0.3333, 0.1667, 0.4254], ["C", 0.5, 0.5, 0.4254], ["C", 0.6667, 0.8333, 0.4254], ["C", 0.5, 1.0, 0.4254], ["C", 0.6667, 0.3333, 0.4254], ["C", 0.8333, 0.6667, 0.4254], ["C", 0.8333, 0.1667, 0.4254], ["Si", 1.0, 0.5, 0.3835], ["Si", 0.1667, 0.8333, 0.3835], ["Si", 0.0, 0.0, 0.3835], ["Si", 0.1667, 0.3333, 0.3835], ["Si", 0.3333, 0.6667, 0.3835], ["Si", 0.3333, 0.1667, 0.3835], ["Si", 0.5, 0.5, 0.3835], ["Si", 0.6667, 0.8333, 0.3835], ["Si", 0.5, 1.0, 0.3835], ["Si", 0.6667, 0.3333, 0.3835], ["Si", 0.8333, 0.6667, 0.3835], ["Si", 0.8333, 0.1667, 0.3835], ["C", 0.1667, 0.6667, 0.3695], ["C", 0.3333, 0.0, 0.3695], ["C", 0.1667, 0.1667, 0.3695], ["C", 0.3333, 0.5, 0.3695], ["C", 0.5, 0.8333, 0.3695], ["C", 0.5, 0.3333, 0.3695], ["C", 0.6667, 0.6667, 0.3695], ["C", 0.8333, 0.0, 0.3695], ["C", 0.6667, 0.1667, 0.3695], ["C", 0.8333, 0.5, 0.3695], ["C", 0.0, 0.8333, 0.3695], ["C", 0.0, 0.3333, 0.3695], ["H", 0.1667, 0.6667, 0.3459], ["H", 0.3333, 0.0, 0.3459], ["H", 0.1667, 0.1667, 0.3459], ["H", 0.3333, 0.5, 0.3459], ["H", 0.5, 0.8333, 0.3459], ["H", 0.5, 0.3333, 0.3459], ["H", 0.6667, 0.6667, 0.3459], ["H", 0.8333, 0.0, 0.3459], ["H", 0.6667, 0.1667, 0.3459], ["H", 0.8333, 0.5, 0.3459], ["H", 0.0, 0.8333, 0.3459], ["H", 0.0, 0.3333, 0.3459], ["Si", 0.9955, 0.4967, 0.0024], ["Si", 0.1669, 0.8338, 0.9974], ["Si", 0.0014, 0.0027, 0.9983], ["Si", 0.1646, 0.3372, 0.9999], ["Si", 0.3392, 0.6713, 0.9983], ["Si", 0.3364, 0.1696, 0.0002], ["Si", 0.4995, 0.498, 0.9993], ["Si", 0.6657, 0.8332, 0.0], ["Si", 0.4997, 0.0044, 1.0], ["Si", 0.6682, 0.335, 0.0038], ["Si", 0.8337, 0.6666, 0.9982], ["Si", 0.8312, 0.1728, 0.0008], ["C", 0.1674, 0.6666, 0.0119], ["C", 0.3313, 1.0, 0.0134], ["C", 0.1674, 0.1693, 0.0127], ["C", 0.3345, 0.5023, 0.0132], ["C", 0.5015, 0.8369, 0.0137], ["C", 0.5009, 0.3345, 0.0146], ["C", 0.6669, 0.6666, 0.0129], ["C", 0.8339, 0.0035, 0.0122], ["C", 0.6654, 0.1672, 0.0155], ["C", 0.8335, 0.5038, 0.0154], ["C", 0.0002, 0.8348, 0.0124], ["C", 0.999, 0.3332, 0.0153], ["Si", 0.1671, 0.6669, 0.0549], ["Si", 0.3324, 0.9995, 0.0552], ["Si", 0.1666, 0.1667, 0.0551], ["Si", 0.3337, 0.5007, 0.0551], ["Si", 0.5001, 0.8337, 0.0554], ["Si", 0.4998, 0.3335, 0.0561], ["Si", 0.6667, 0.6663, 0.0551], ["Si", 0.8336, 0.0008, 0.0551], ["Si", 0.6662, 0.166, 0.0564], ["Si", 0.8334, 0.5015, 0.0564], ["Si", 0.0001, 0.8336, 0.0547], ["Si", 0.9999, 0.333, 0.0563], ["C", 0.1667, 0.5, 0.0695], ["C", 0.3333, 0.8333, 0.0695], ["C", 0.1667, 1.0, 0.0695], ["C", 0.3333, 0.3333, 0.0695], ["C", 0.5, 0.6667, 0.0695], ["C", 0.5, 0.1667, 0.0695], ["C", 0.6667, 0.5, 0.0695], ["C", 0.8333, 0.8333, 0.0695], ["C", 0.6667, 1.0, 0.0695], ["C", 0.8333, 0.3333, 0.0695], ["C", 0.0, 0.6667, 0.0695], ["C", 0.0, 0.1667, 0.0695], ["Si", 0.1667, 0.5, 0.1114], ["Si", 0.3333, 0.8333, 0.1114], ["Si", 0.1667, 1.0, 0.1114], ["Si", 0.3333, 0.3333, 0.1114], ["Si", 0.5, 0.6667, 0.1114], ["Si", 0.5, 0.1667, 0.1114], ["Si", 0.6667, 0.5, 0.1114], ["Si", 0.8333, 0.8333, 0.1114], ["Si", 0.6667, 1.0, 0.1114], ["Si", 0.8333, 0.3333, 0.1114], ["Si", 0.0, 0.6667, 0.1114], ["Si", 0.0, 0.1667, 0.1114], ["C", 0.1667, 0.6667, 0.1254], ["C", 0.3333, 0.0, 0.1254], ["C", 0.1667, 0.1667, 0.1254], ["C", 0.3333, 0.5, 0.1254], ["C", 0.5, 0.8333, 0.1254], ["C", 0.5, 0.3333, 0.1254], ["C", 0.6667, 0.6667, 0.1254], ["C", 0.8333, 0.0, 0.1254], ["C", 0.6667, 0.1667, 0.1254], ["C", 0.8333, 0.5, 0.1254], ["C", 0.0, 0.8333, 0.1254], ["C", 0.0, 0.3333, 0.1254], ["Si", 0.1667, 0.6667, 0.1671], ["Si", 0.3333, 0.0, 0.1671], ["Si", 0.1667, 0.1667, 0.1671], ["Si", 0.3333, 0.5, 0.1671], ["Si", 0.5, 0.8333, 0.1671], ["Si", 0.5, 0.3333, 0.1671], ["Si", 0.6667, 0.6667, 0.1671], ["Si", 0.8333, 0.0, 0.1671], ["Si", 0.6667, 0.1667, 0.1671], ["Si", 0.8333, 0.5, 0.1671], ["Si", 0.0, 0.8333, 0.1671], ["Si", 0.0, 0.3333, 0.1671], ["C", 1.0, 0.5, 0.1809], ["C", 0.1667, 0.8333, 0.1809], ["C", 0.0, 0.0, 0.1809], ["C", 0.1667, 0.3333, 0.1809], ["C", 0.3333, 0.6667, 0.1809], ["C", 0.3333, 0.1667, 0.1809], ["C", 0.5, 0.5, 0.1809], ["C", 0.6667, 0.8333, 0.1809], ["C", 0.5, 1.0, 0.1809], ["C", 0.6667, 0.3333, 0.1809], ["C", 0.8333, 0.6667, 0.1809], ["C", 0.8333, 0.1667, 0.1809], ["Si", 1.0, 0.5, 0.2228], ["Si", 0.1667, 0.8333, 0.2228], ["Si", 0.0, 0.0, 0.2228], ["Si", 0.1667, 0.3333, 0.2228], ["Si", 0.3333, 0.6667, 0.2228], ["Si", 0.3333, 0.1667, 0.2228], ["Si", 0.5, 0.5, 0.2228], ["Si", 0.6667, 0.8333, 0.2228], ["Si", 0.5, 1.0, 0.2228], ["Si", 0.6667, 0.3333, 0.2228], ["Si", 0.8333, 0.6667, 0.2228], ["Si", 0.8333, 0.1667, 0.2228], ["C", 0.1667, 0.6667, 0.2368], ["C", 0.3333, 0.0, 0.2368], ["C", 0.1667, 0.1667, 0.2368], ["C", 0.3333, 0.5, 0.2368], ["C", 0.5, 0.8333, 0.2368], ["C", 0.5, 0.3333, 0.2368], ["C", 0.6667, 0.6667, 0.2368], ["C", 0.8333, 0.0, 0.2368], ["C", 0.6667, 0.1667, 0.2368], ["C", 0.8333, 0.5, 0.2368], ["C", 0.0, 0.8333, 0.2368], ["C", 0.0, 0.3333, 0.2368], ["H", 0.1667, 0.6667, 0.2605], ["H", 0.3333, 0.0, 0.2605], ["H", 0.1667, 0.1667, 0.2605], ["H", 0.3333, 0.5, 0.2605], ["H", 0.5, 0.8333, 0.2605], ["H", 0.5, 0.3333, 0.2605], ["H", 0.6667, 0.6667, 0.2605], ["H", 0.8333, 0.0, 0.2605], ["H", 0.6667, 0.1667, 0.2605], ["H", 0.8333, 0.5, 0.2605], ["H", 0.0, 0.8333, 0.2605], ["H", 0.0, 0.3333, 0.2605], ["O", 0.5019, 0.1884, 0.6852], ["O", 0.4954, 0.4677, 0.9034], ["B", 0.9511, 0.1608, 0.7998], ["Y", 0.0198, 0.8378, 0.6719], ["O", 0.6463, 0.7616, 0.7257], ["Y", 0.2164, 0.6293, 0.872], ["O", 0.1538, 0.3485, 0.9642], ["Y", 0.21, 0.2631, 0.8673], ["O", 0.0986, 0.5599, 0.8259], ["O", 0.2317, 0.8519, 0.8559], ["O", 0.9108, 0.261, 0.8071], ["Y", 0.6954, 0.1167, 0.7233], ["O", 0.2435, 0.6968, 0.7701], ["O", 0.7963, 0.1272, 0.6414], ["O", 0.1503, 0.1869, 0.7058], ["O", 0.8255, 0.2065, 0.9645], ["O", 0.0001, 0.9995, 0.6428], ["O", 0.8462, 0.0298, 0.7306], ["O", 0.3645, 0.6847, 0.9622], ["Y", 0.1119, 0.4639, 0.7848], ["O", 0.6395, 0.1583, 0.7665], ["O", 0.4441, 0.7312, 0.8968], ["O", 0.167, 0.9219, 0.7669], ["O", 0.7685, 0.7893, 0.8767], ["O", 0.69, 0.5388, 0.7798], ["B", 0.7991, 0.8751, 0.7245], ["O", 0.1426, 0.5175, 0.9148], ["Y", 0.1207, 0.7327, 0.735], ["Y", 0.5288, 0.3222, 0.9323], ["Y", 0.4034, 0.0579, 0.7611], ["O", 0.0021, 0.0035, 0.9615], ["O", 0.4662, 0.9425, 0.7289], ["O", 0.8263, 0.6554, 0.6447], ["B", 0.493, 0.6603, 0.7974], ["O", 0.9734, 0.5863, 0.8785], ["O", 0.8011, 0.3732, 0.7219], ["O", 0.2642, 0.7022, 0.7038], ["Y", 0.196, 0.5087, 0.6753], ["Y", 0.4236, 0.078, 0.8555], ["O", 0.3512, 0.1788, 0.964], ["O", 0.6475, 0.9895, 0.6823], ["Y", 0.7698, 0.5859, 0.734], ["Y", 0.6466, 0.0493, 0.8045], ["O", 0.6615, 0.8596, 0.641], ["Y", 0.5457, 0.8922, 0.9344], ["B", 0.8136, 0.3375, 0.9548], ["O", 0.3063, 0.4959, 0.8558], ["O", 0.4128, 0.993, 0.8068], ["Y", 0.3884, 0.3226, 0.7051], ["Y", 0.8351, 0.031, 0.8675], ["Y", 0.7949, 0.7888, 0.7958], ["Y", 0.9874, 0.2638, 0.9253], ["Y", 0.462, 0.3855, 0.7979], ["Y", 0.3303, 0.4981, 0.9338], ["Y", 0.3711, 0.9133, 0.681], ["Y", 0.9588, 0.1215, 0.6774], ["Y", 0.8883, 0.3881, 0.8499], ["O", 0.0431, 0.0364, 0.8623], ["Y", 0.6077, 0.6726, 0.676], ["O", 0.1905, 0.8453, 0.6432], ["B", 0.5006, 0.2181, 0.6561], ["O", 0.1447, 0.3191, 0.645], ["O", 0.6677, 0.831, 0.9634], ["O", 0.6337, 0.4933, 0.6969], ["O", 0.3877, 0.5295, 0.7023], ["O", 0.3802, 0.2553, 0.7534], ["O", 0.1657, 0.8316, 0.9611], ["O", 0.9573, 0.7776, 0.8177], ["O", 0.4931, 0.4799, 0.9632], ["O", 0.956, 0.4668, 0.9666], ["O", 0.5671, 0.6295, 0.8189], ["B", 0.8016, 0.5091, 0.791], ["O", 0.0536, 0.4577, 0.7367], ["O", 0.7907, 0.0168, 0.9142], ["O", 0.5267, 0.9971, 0.6398], ["O", 0.5547, 0.8001, 0.7875], ["O", 0.9242, 0.5689, 0.7735], ["O", 0.6862, 0.3358, 0.9672], ["O", 0.8525, 0.8712, 0.6946], ["O", 0.6582, 0.1119, 0.8506], ["O", 0.9835, 0.2664, 0.873], ["O", 0.0756, 0.2054, 0.7837], ["O", 0.9444, 0.6446, 0.7016], ["Y", 0.1966, 0.0338, 0.9318], ["O", 0.7623, 0.4266, 0.8154], ["Y", 0.8108, 0.4558, 0.6727], ["Y", 0.1708, 0.7924, 0.8077], ["O", 0.5052, 0.0147, 0.9642], ["O", 0.1867, 0.2429, 0.9141], ["O", 0.8368, 0.6637, 0.9615], ["O", 1.0, 0.5013, 0.6441], ["O", 0.6333, 0.3039, 0.6411], ["Y", 0.9874, 0.8057, 0.8658], ["B", 0.9383, 0.388, 0.719], ["B", 0.6576, 0.9943, 0.6517], ["O", 0.3978, 0.1297, 0.902], ["O", 0.8524, 0.0169, 0.8078], ["O", 0.8177, 0.3568, 0.9239], ["O", 0.0173, 0.83, 0.9133], ["O", 0.3851, 0.2512, 0.8358], ["O", 0.1954, 0.9266, 0.7051], ["Y", 0.5352, 0.6217, 0.8707], ["O", 0.4994, 0.5004, 0.6433], ["Y", 0.0864, 0.0641, 0.747], ["O", 0.3396, 0.6714, 0.6437], ["Y", 0.0036, 0.6195, 0.9296], ["Y", 0.8303, 0.8353, 0.9324], ["Y", 0.4214, 0.7099, 0.739], ["O", 0.9463, 0.3215, 0.6929], ["O", 0.8769, 0.8322, 0.748], ["O", 0.3815, 0.5428, 0.7824], ["O", 0.3694, 0.1718, 0.6423]]}, "definitions": "The barrier for holes is the channel's valence edge less the insulator's, and that for electrons is the insulator's conduction edge less the channel's. By our own rule, the glass's valence edge passes over one filled level for every 20 anions, which in oxides usually puts it 0.2 to 0.7 eV under the highest, and with nitrogen can put it further. Its conduction edge passes over up to as many empty levels that are spread over fewer than ten atoms.", "run_times": ["r²SCAN and HSE06 on the channel's crystal (8 atoms): 8 s on 16 vCPUs (Intel Xeon).", "melt, quench and vibrations of the glass with PET-MAD, 6 runs (100 atoms): 907 to 968 s each on 4 vCPUs (Intel Xeon).", "r²SCAN relaxation of the glass in the DFT code, 6 runs (100 atoms): 92 to 464 s each on 16 vCPUs (AMD EPYC, Intel Xeon).", "levels of the glass in the DFT code, once with HSE06 and twice with dielectric-dependent PBE0, 6 runs (100 atoms): 196 to 310 s each on 16 vCPUs (AMD EPYC, Intel Xeon).", "melt and quench of the insulator on the channel with PET-MAD, 10 runs (280 atoms): 703 to 1,833 s each on 16 vCPUs (AMD EPYC).", "r²SCAN relaxation of the stack in the DFT code, 10 runs (376 atoms): 178 to 495 s each on 16 vCPUs (AMD EPYC, Intel Xeon)."]}